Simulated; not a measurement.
{"molecule": "TaCl3Br", "what": "How bromotrichlorotantalum ionises, takes up an electron and breaks into ions, in the gas", "formula": "BrCl3Ta", "about": "Each species is calculated as one molecule in vacuum, in its lowest form found. Molecules are chosen to fill series, and some have never been made.", "series": ["The ions of MCl3Br, in the gas", "The ions of TaCl3X, in the gas", "The ions of TaClₙBr, in the gas", "The ions of TaCl₄₋ₙBrₙ, in the gas", "The ions of TaCl3Brₙ, in the gas", "Ions by the loss of Cl from MCl3Br, in the gas", "Ions by the loss of Cl from TaCl3X, in the gas", "Ions by the loss of Cl from TaClₙBr, in the gas", "Ions by the loss of Cl from TaCl₄₋ₙBrₙ, in the gas", "Ions by the loss of Cl from TaCl3Brₙ, in the gas", "Ions by the loss of Br from MCl3Br, in the gas", "Ions by the loss of X from TaCl3X, in the gas", "Ions by the loss of Br from TaClₙBr, in the gas", "Ions by the loss of Br from TaCl₄₋ₙBrₙ, in the gas"], "method": {"program": "PySCF 2.15.1, with density fitting. Our own code converges most of its orbitals, by direct minimisation, moves the atoms, and does some of its sums in a faster order.", "structures": "Relaxed in ωB97X-D3(BJ) and def2-TZVP (def2-SVP on C and H past 12 atoms), with core potentials beyond Kr, and with diffuse s and p functions for an anion. Differences of its forces gave the harmonic vibrations. Hirshfeld's charges and spins rest on spherical, spin-restricted Hartree–Fock atoms in their ground configurations, with fractional fillings.", "search": "A neutral's shapes, conformers and spins were searched with the learned potential OrbMol-v2, and then with DFT. Each ion was relaxed in its likely spins, first in def2-SVP, from the neutral's structure, from forms that the potential proposed and, with up to 8 atoms, from stretched and bent ones. It's the lowest form that any start reached, even if its bonds changed. Other isomers weren't searched for, and may lie lower.", "energies": "Differences of single points on those structures, with all electrons and scalar relativity (X2C), in x2c-TZVPPall with diffuse s, p and d functions (on H, x2c-TZVPall with a diffuse s). Each electronic state is the lowest found in ωB97X-D3(BJ), and the other methods start from it. Open shells are unrestricted, and so is a singlet where that was found to lower it. The main method is ωB97M-V, whose VV10 term is added after convergence, and B2GP-PLYP is a double hybrid. Each species has the spin that is lowest in ωB97M-V, unless all three other functionals put another lower. PBE0, and r²SCAN more so, tend to spread a hole or an extra electron too widely, which makes such ions too stable. An anion counts only if it holds its electron, in ωB97M-V and at its own structure, since the energy of one that doesn't depends on the basis.", "CCSD(T)": "On BHandHLYP's determinant of the same state, in x2c-QZVPPall with diffuse s to f functions (on H, x2c-TZVPPall with diffuse s and p). The empty orbitals are cut to the natural ones with fillings over about 10⁻⁴, and MP2 adds the rest. The valence is correlated, with the outer core of groups 1 to 12 and the filled d shell of groups 13 and 14. It isn't extrapolated to a complete basis.", "shared_terms": "Every method's value includes the same spin–orbit shift, from two-component X2C with Boettger's screening, in a split-valence basis, with 30% exact and 70% non-collinear Slater exchange, whose spin part is scaled where a transition metal's spin would otherwise change. In tests that scaling itself lowered a state by up to 0.14 eV (2% of an ionisation energy), and which states had it isn't recorded. The shift can also miss much of a degenerate level's lowering, which matters most in small radicals of heavy metals. Adiabatic values and thresholds are for 0 K, with the same unscaled zero-point energies. Vertical ones have none. An affinity is positive where the anion lies below the neutral.", "neutrals_whose_search_was_refined_in_PBE0-D3(BJ)_in_dft": ["TaCl3Br", "TaCl3"]}, "checks_against_measurements": ["On 24 measured vertical ionisation energies of transition metals' compounds (d⁰ and d¹⁰ halides and oxides, metallocenes and two carbonyls), ωB97M-V is off by a mean of 0.22 eV (2.3%), which passes the limit of 5% that was set beforehand, as do its trends. It had no case like this one, so this counts as unchecked.", "On 23 measured adiabatic ionisation energies of transition metals' compounds (small oxides, carbonyls, Cp compounds and three monofluorides), ωB97M-V is off by a mean of 0.22 eV (2.9%), which passes the limit of 5% that was set beforehand, as do its trends. It had no case like this one, so this counts as unchecked.", "On 36 measured adiabatic electron affinities of transition metals' compounds (mostly oxides and carbonyls, with only two halides), ωB97M-V is off by a mean of 0.20 eV (9.8%), which passes the limit of 12% that was set beforehand, as do its trends. It had no case like this one, so this counts as unchecked.", "On 14 measured vertical detachment energies (two thirds of them of metal halides' closed-shell anions), ωB97M-V is off by a mean of 0.13 eV (2.7%), but that is too few to judge. It gave no value for 1 more. Its mean signed error is -2.0%, and its largest is 0.22 eV. Its differences between related molecules are 17% off, and 5 of the 5 that are clearly not zero have the right sign. The other methods' mean errors are PBE0-D3(BJ) 11.1% on 14, r²SCAN-D4 15.0% on 14, B2GP-PLYP-D3(BJ) 5.4% on 14, CCSD(T) 1.2% on 14.", "On 16 measured thresholds of dissociative ionisation (of halomethanes, three hydrides and three carbonyls), ωB97M-V is off by a mean of 0.25 eV (2.1%), which passes the limit of 3% that was set beforehand, as do its trends. It had no case like this one, so this counts as unchecked.", "Vertical affinities and the other thresholds have no check of their own."], "check_of_the_search": "120 of these molecules, of up to 25 atoms, were drawn at random and calculated again from other starts, with twice the search. Of 63 main-group ones, 59 kept their ionisation energies and adiabatic affinity within 0.05 eV (about 0.5% of an ionisation energy), and in 1 a value changed by over 0.2 eV or only one search found the ion. Of 57 with a transition metal, 54 kept their ionisation energies and adiabatic affinity within 0.05 eV (about 0.5% of an ionisation energy), and in none a value changed by over 0.2 eV or only one search found the ion.", "check_in_a_second_code": "Psi4 1.11 repeated ωB97M-V's single points for 56 small molecules drawn at random, from its own first guess and with no search for the electronic state. Of 99 adiabatic ionisation energies and affinities, 88 agree within 0.02 eV (about 0.2% of an ionisation energy, or 1% of an affinity), and 9 differ by over 0.1 eV. In 8 of those Psi4's total energies are the higher, as they would be if it stopped in a higher state. The median difference is 0.3 meV. ", "doubts": ["Some of these results are doubtful; see the notes after them."], "ionisation": {"vertical_ionisation_energy": {"eV": {"ωB97M-V": 7.65, "PBE0-D3(BJ)": 7.5, "r²SCAN-D4": 7.35, "B2GP-PLYP-D3(BJ)": 7.32, "CCSD(T)": 7.41}, "agreement": "They agree on its sign, and span 0.33 eV (4% of ωB97M-V's).", "of_which_eV": {"spin–orbit": 0.04}}, "adiabatic_ionisation_energy": {"eV": {"ωB97M-V": 7.2, "PBE0-D3(BJ)": 7.06, "r²SCAN-D4": 6.95, "B2GP-PLYP-D3(BJ)": 6.94, "CCSD(T)": 7.06}, "agreement": "They agree on its sign, and span 0.26 eV (4% of ωB97M-V's).", "of_which_eV": {"zero-point": 0.02, "spin–orbit": 0.02}}, "the_ion's_relaxation_from_the_neutral's_structure_in_ωB97M-V_eV": -0.45, "the_orbital_that_is_emptied_in_ωB97M-V": {"percent_on": {"Ta 5d": 65, "Cl 3p": 19, "Br 4p": 8, "beyond the free atoms' filled and partly filled shells": 6}, "rms_radius_Å": 1.7, "without_that_electron_it_is_a": "singlet"}}, "attachment": {"vertical_electron_affinity": {"eV": {"ωB97M-V": 1.7, "PBE0-D3(BJ)": 1.64, "r²SCAN-D4": 1.55, "B2GP-PLYP-D3(BJ)": 1.52, "CCSD(T)": 1.58}, "agreement": "They agree on its sign, and span 0.18 eV (11% of ωB97M-V's).", "of_which_eV": {"spin–orbit": 0.02}}, "adiabatic_electron_affinity": {"eV": {"ωB97M-V": 2.01, "PBE0-D3(BJ)": 1.87, "r²SCAN-D4": 1.78, "B2GP-PLYP-D3(BJ)": 1.81, "CCSD(T)": 1.91}, "agreement": "They agree on its sign, and span 0.23 eV (11% of ωB97M-V's).", "of_which_eV": {"zero-point": 0.03, "spin–orbit": 0.02}}, "anion's_vertical_detachment_energy": {"eV": {"ωB97M-V": 2.38, "PBE0-D3(BJ)": 2.29, "r²SCAN-D4": 2.2, "B2GP-PLYP-D3(BJ)": 2.19, "CCSD(T)": 2.25}, "agreement": "They agree on its sign, and span 0.19 eV (8% of ωB97M-V's).", "of_which_eV": {"spin–orbit": 0.01}}, "the_ion's_relaxation_from_the_neutral's_structure_in_ωB97M-V_eV": -0.29, "the_extra_electron's_orbital_in_the_relaxed_anion_in_ωB97M-V": {"percent_on": {"Ta 5d": 70, "Cl 3p": 16, "Br 4p": 6, "beyond the free atoms' filled and partly filled shells": 7}, "rms_radius_Å": 1.7, "without_that_electron_it_is_a": "doublet"}}, "breaking": {"a_threshold_is": "The least energy that an electron has to bring, for two parts at rest in their lowest forms. An ion can appear later than that, since no barrier or rate of breaking is calculated, and attachment happens only at the molecule's resonances, which aren't calculated either. A negative threshold means that the step gives out energy. To break a bond into neutrals or an ion pair, an electron usually has to excite the molecule first, which can take several eV more than the energy given. Only the breaks that are listed were calculated, and another, such as one within a ligand or the loss of H2 or HX, may need less.", "breaks": [{"parts": [{"species": "TaCl2Br", "name": "bromodichlorotantalum", "spins": {"TaCl2Br": "triplet", "TaCl2Br⁺": "doublet", "TaCl2Br⁻": "quartet"}, "in_ωB97M-V_eV": {"adiabatic ionisation energy": 7.46, "adiabatic electron affinity": 1.53}}, {"species": "Cl", "name": "chlorine atom", "spins": {"Cl": "doublet", "Cl⁺": "triplet", "Cl⁻": "singlet"}, "in_ωB97M-V_eV": {"adiabatic ionisation energy": 12.99, "adiabatic electron affinity": 3.59}}], "thresholds": [{"bond dissociation energy at 0 K": "TaCl3Br → TaCl2Br + Cl", "eV": {"ωB97M-V": 4.45, "PBE0-D3(BJ)": 4.46, "r²SCAN-D4": 4.55, "B2GP-PLYP-D3(BJ)": 4.53, "CCSD(T)": 4.4}, "agreement": "They agree on its sign, and span 0.15 eV (3% of ωB97M-V's).", "of_which_eV": {"zero-point": -0.04, "spin–orbit": -0.07}}, {"dissociative ionisation": "e⁻ + TaCl3Br → TaCl2Br⁺ + Cl + 2 e⁻", "eV": {"ωB97M-V": 11.91, "PBE0-D3(BJ)": 11.85, "r²SCAN-D4": 11.85, "B2GP-PLYP-D3(BJ)": 11.82, "CCSD(T)": 11.78}, "agreement": "They agree on its sign, and span 0.13 eV (1% of ωB97M-V's).", "of_which_eV": {"zero-point": -0.03, "spin–orbit": -0.03}, "dissociation_energy_of_TaCl3Br⁺_into_these_in_ωB97M-V_eV": 4.7}, {"dissociative ionisation": "e⁻ + TaCl3Br → TaCl2Br + Cl⁺ + 2 e⁻", "eV": {"ωB97M-V": 17.43, "PBE0-D3(BJ)": 17.43, "r²SCAN-D4": 17.58, "B2GP-PLYP-D3(BJ)": 17.42, "CCSD(T)": 17.3}, "agreement": "They agree on its sign, and span 0.28 eV (2% of ωB97M-V's).", "of_which_eV": {"zero-point": -0.04, "spin–orbit": -0.05}, "dissociation_energy_of_TaCl3Br⁺_into_these_in_ωB97M-V_eV": 10.23}, {"dissociative attachment": "e⁻ + TaCl3Br → TaCl2Br⁻ + Cl", "eV": {"ωB97M-V": 2.92, "PBE0-D3(BJ)": 2.92, "r²SCAN-D4": 3.08, "B2GP-PLYP-D3(BJ)": 3.09, "CCSD(T)": 2.88}, "agreement": "They agree on its sign, and span 0.21 eV (7% of ωB97M-V's).", "of_which_eV": {"zero-point": -0.06, "spin–orbit": -0.01}, "dissociation_energy_of_TaCl3Br⁻_into_these_in_ωB97M-V_eV": 4.92}, {"dissociative attachment": "e⁻ + TaCl3Br → TaCl2Br + Cl⁻", "eV": {"ωB97M-V": 0.86, "PBE0-D3(BJ)": 0.94, "r²SCAN-D4": 0.98, "B2GP-PLYP-D3(BJ)": 1.02, "CCSD(T)": 0.88}, "agreement": "They agree on its sign, and span 0.16 eV (19% of ωB97M-V's).", "of_which_eV": {"zero-point": -0.04, "spin–orbit": -0.03}, "dissociation_energy_of_TaCl3Br⁻_into_these_in_ωB97M-V_eV": 2.87}, {"ion pair": "e⁻ + TaCl3Br → TaCl2Br⁺ + Cl⁻ + e⁻", "eV": {"ωB97M-V": 8.32, "PBE0-D3(BJ)": 8.33, "r²SCAN-D4": 8.27, "B2GP-PLYP-D3(BJ)": 8.31, "CCSD(T)": 8.26}, "agreement": "They agree on its sign, and span 0.07 eV (1% of ωB97M-V's).", "of_which_eV": {"zero-point": -0.03, "spin–orbit": 0.01}}]}, {"parts": [{"species": "TaCl3", "name": "tantalum trichloride", "spins": {"TaCl3": "singlet", "TaCl3⁺": "doublet", "TaCl3⁻": "quartet"}, "in_ωB97M-V_eV": {"adiabatic ionisation energy": 7.69, "adiabatic electron affinity": 1.27}}, {"species": "Br", "name": "bromine atom", "spins": {"Br": "doublet", "Br⁺": "triplet", "Br⁻": "singlet"}, "in_ωB97M-V_eV": {"adiabatic ionisation energy": 11.71, "adiabatic electron affinity": 3.23}}], "thresholds": [{"bond dissociation energy at 0 K": "TaCl3Br → TaCl3 + Br", "eV": {"ωB97M-V": 3.52, "PBE0-D3(BJ)": 3.77, "r²SCAN-D4": 3.8, "B2GP-PLYP-D3(BJ)": 3.78, "CCSD(T)": 3.6}, "agreement": "They agree on its sign, and span 0.28 eV (8% of ωB97M-V's).", "of_which_eV": {"zero-point": -0.03, "spin–orbit": -0.28}}, {"dissociative ionisation": "e⁻ + TaCl3Br → TaCl3⁺ + Br + 2 e⁻", "eV": {"ωB97M-V": 11.21, "PBE0-D3(BJ)": 11.28, "r²SCAN-D4": 11.28, "B2GP-PLYP-D3(BJ)": 11.28, "CCSD(T)": 11.19}, "agreement": "They agree on its sign, and span 0.09 eV (1% of ωB97M-V's).", "of_which_eV": {"zero-point": -0.02, "spin–orbit": -0.12}, "dissociation_energy_of_TaCl3Br⁺_into_these_in_ωB97M-V_eV": 4.01}, {"dissociative ionisation": "e⁻ + TaCl3Br → TaCl3 + Br⁺ + 2 e⁻", "eV": {"ωB97M-V": 15.23, "PBE0-D3(BJ)": 15.52, "r²SCAN-D4": 15.61, "B2GP-PLYP-D3(BJ)": 15.45, "CCSD(T)": 15.27}, "agreement": "They agree on its sign, and span 0.38 eV (2% of ωB97M-V's).", "of_which_eV": {"zero-point": -0.03, "spin–orbit": -0.33}, "dissociation_energy_of_TaCl3Br⁺_into_these_in_ωB97M-V_eV": 8.03}, {"dissociative attachment": "e⁻ + TaCl3Br → TaCl3⁻ + Br", "eV": {"ωB97M-V": 2.25, "PBE0-D3(BJ)": 2.35, "r²SCAN-D4": 2.51, "B2GP-PLYP-D3(BJ)": 2.54, "CCSD(T)": 2.29}, "agreement": "They agree on its sign, and span 0.29 eV (13% of ωB97M-V's).", "of_which_eV": {"zero-point": -0.05, "spin–orbit": -0.11}, "dissociation_energy_of_TaCl3Br⁻_into_these_in_ωB97M-V_eV": 4.26}, {"dissociative attachment": "e⁻ + TaCl3Br → TaCl3 + Br⁻", "eV": {"ωB97M-V": 0.29, "PBE0-D3(BJ)": 0.5, "r²SCAN-D4": 0.47, "B2GP-PLYP-D3(BJ)": 0.55, "CCSD(T)": 0.34}, "agreement": "They agree on its sign, and span 0.26 eV (90% of ωB97M-V's).", "of_which_eV": {"zero-point": -0.03, "spin–orbit": -0.13}, "dissociation_energy_of_TaCl3Br⁻_into_these_in_ωB97M-V_eV": 2.3}, {"ion pair": "e⁻ + TaCl3Br → TaCl3⁺ + Br⁻ + e⁻", "eV": {"ωB97M-V": 7.98, "PBE0-D3(BJ)": 8.02, "r²SCAN-D4": 7.95, "B2GP-PLYP-D3(BJ)": 8.05, "CCSD(T)": 7.93}, "agreement": "They agree on its sign, and span 0.12 eV (2% of ωB97M-V's).", "of_which_eV": {"zero-point": -0.02, "spin–orbit": 0.03}}]}], "notes": ["In ωB97M-V the lowest dissociative ionisation here is e⁻ + TaCl3Br → TaCl3⁺ + Br + 2 e⁻, at 11.21 eV. It's the lowest in the other methods too.", "In ωB97M-V the lowest dissociative attachment here is e⁻ + TaCl3Br → TaCl3 + Br⁻, at 0.29 eV. It's the lowest in the other methods too."]}, "structures": [{"species": "TaCl3Br", "spin": "doublet", "⟨S²⟩_in_ωB97M-V": 0.75, "in_ωB97X-D3(BJ)": {"parts": [{"part": "Ta", "count": 1, "Hirshfeld_charge_e": 0.51, "Hirshfeld_spin": 0.78}, {"part": "Cl", "count": 3, "distances_Å": {"Ta–Cl": 2.274}, "Hirshfeld_charge_e": -0.13, "Hirshfeld_spin": 0.05}, {"part": "Br", "count": 1, "distances_Å": {"Ta–Br": 2.418}, "Hirshfeld_charge_e": -0.11, "Hirshfeld_spin": 0.06}], "angles_degrees": {"Br–Ta–Cl": [104, 120], "Cl–Ta–Cl": [104, 122]}, "zero_point_energy_eV": 0.122, "harmonic_wavenumbers_cm⁻¹": "61 86 91 101 114 283 404 412 417", "atoms_Å": "Ta 0.000 0.000 0.000; Cl 0.694 -1.927 -0.988; Cl 1.109 1.967 -0.270; Cl 0.175 -0.435 2.225; Br -2.167 0.421 -0.988"}}, {"species": "TaCl3Br⁺", "spin": "singlet", "starts_relaxed": {"by the learned potential": 26, "by DFT": 9}, "in_ωB97X-D3(BJ)": {"parts": [{"part": "Ta", "count": 1, "Hirshfeld_charge_e": 0.71}, {"part": "Cl", "count": 3, "distances_Å": {"Ta–Cl": 2.203}, "Hirshfeld_charge_e": 0.06}, {"part": "Br", "count": 1, "distances_Å": {"Ta–Br": 2.341}, "Hirshfeld_charge_e": 0.12}], "angles_degrees": {"Br–Ta–Cl": [109], "Cl–Ta–Cl": [109, 110]}, "zero_point_energy_eV": 0.145, "harmonic_wavenumbers_cm⁻¹": "102 103 118 124 125 331 470 480 480", "atoms_Å": "Ta 0.000 0.000 0.000; Cl 0.871 -1.743 -1.027; Cl 1.248 1.777 -0.372; Cl -0.092 -0.393 2.166; Br -2.161 0.384 -0.814"}}, {"species": "TaCl3Br⁻", "spin": "triplet", "⟨S²⟩_in_ωB97M-V": 2.01, "spins_relaxed": ["singlet", "triplet"], "electronic_energies_of_other_low_spins_over_this_one_eV": {"singlet": {"ωB97M-V": 0.13, "PBE0-D3(BJ)": 0.23, "r²SCAN-D4": 0.13, "B2GP-PLYP-D3(BJ)": 0.11, "note": "This is a mixture of spins (⟨S²⟩ is 0.33 in ωB97M-V), so the pure singlet's gap may differ much."}}, "starts_relaxed": {"by the learned potential": 44, "by DFT": 19}, "in_ωB97X-D3(BJ)": {"parts": [{"part": "Ta", "count": 1, "Hirshfeld_charge_e": 0.29, "Hirshfeld_spin": 1.57}, {"part": "Cl", "count": 3, "distances_Å": {"Ta–Cl": 2.37}, "Hirshfeld_charge_e": -0.32, "Hirshfeld_spin": 0.1}, {"part": "Br", "count": 1, "distances_Å": {"Ta–Br": 2.52}, "Hirshfeld_charge_e": -0.33, "Hirshfeld_spin": 0.11}], "angles_degrees": {"Br–Ta–Cl": [107, 109, 111], "Cl–Ta–Cl": [109, 110, 111]}, "zero_point_energy_eV": 0.095, "harmonic_wavenumbers_cm⁻¹": "23 28 74 75 77 235 338 340 341", "atoms_Å": "Ta 0.000 0.000 0.000; Cl 0.888 -1.881 -1.135; Cl 1.308 1.922 -0.467; Cl -0.043 -0.465 2.323; Br -2.348 0.480 -0.779"}}], "notes_on_the_results": {"doubts": ["The spin–orbit shift, which is only rough for a transition metal's ions, is 0.33 eV for e⁻ + TaCl3Br → TaCl3 + Br⁺ + 2 e⁻.", "The singlet of TaCl3Br⁻ lies too close to its triplet to be sure of its spin.", "The methods disagree on the spin of TaCl2Br: the singlet is lower in ωB97M-V, by up to 0.04 eV. The relaxed TaCl2Br is taken as the triplet in every method.", "The methods disagree on the spin of TaCl3: the triplet is lower in PBE0-D3(BJ), by up to 0.03 eV. The relaxed TaCl3 is taken as the singlet in every method.", "In ωB97M-V, TaCl3 is a mixture of spins (⟨S²⟩ is 0.43, against 0.00 for a pure singlet), and no energy is corrected for that.", "The doublet of TaCl3⁻ lies too close to its quartet to be sure of its spin."]}, "run_times": ["ωB97X-D3(BJ) relaxations of a neutral species, with its vibrations, and its single points in four functionals and with spin–orbit coupling, and its ions at that structure, its Hartree–Fock orbitals and its dipole in small fields, in PySCF, 2 runs (4 to 5 atoms): 808 to 1,102 s each on 8 vCPUs (AMD EPYC).", "CCSD(T) in a quadruple-zeta basis, in PySCF, 18 runs (4 to 5 atoms): 297 to 3,136 s each on 16 vCPUs (AMD EPYC, Intel Xeon).", "search over the ions' shapes, conformers and spins, with the learned potential OrbMol-v2, 3 runs (4 to 5 atoms): 20 to 24 s each on 4 vCPUs (AMD EPYC, Intel Xeon).", "ωB97X-D3(BJ) relaxations of a cation, with its vibrations, and its single points in four functionals and with spin–orbit coupling, in PySCF, 2 runs (4 to 5 atoms): 354 to 694 s each on 8 vCPUs (AMD EPYC).", "ωB97X-D3(BJ) relaxations of an anion, with its vibrations, and its single points in four functionals and with spin–orbit coupling, in PySCF, 2 runs (4 to 5 atoms): 873 to 1,284 s each on 8 vCPUs (AMD EPYC).", "search over shapes, conformers and spins, with the learned potential OrbMol-v2 (4 atoms): 12 s on 4 vCPUs (AMD EPYC).", "ωB97X-D3(BJ) relaxations of a neutral species, with its vibrations, and its single points in four functionals and with spin–orbit coupling, and its ions at that structure, its Hartree–Fock orbitals and its dipole in small fields, in PySCF, 3 runs (1 to 4 atoms): 18 to 1,350 s each on 4 vCPUs (AMD EPYC).", "CCSD(T) in a quadruple-zeta basis, in PySCF, 6 runs (1 atoms): 6 to 16 s each on 4 vCPUs (AMD EPYC).", "ωB97X-D3(BJ) relaxations of a cation, with its vibrations, and its single points in four functionals and with spin–orbit coupling, in PySCF, 3 runs (1 to 4 atoms): 14 to 685 s each on 4 vCPUs (AMD EPYC, Intel Xeon).", "ωB97X-D3(BJ) relaxations of an anion, with its vibrations, and its single points in four functionals and with spin–orbit coupling, in PySCF, 3 runs (1 to 4 atoms): 13 to 2,117 s each on 4 vCPUs (AMD EPYC, Intel Xeon)."]}